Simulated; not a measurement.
{"formula": "Ta4AlC3", "space_group": "P6_3/mmc", "property": "surface energy and work function", "of": {"face": "(1 0 -1 0)", "termination": "Ta2AlC2, with Ta4C2 at 0.90 Å beneath it as cut"}, "method": {"name": "r²SCAN on a slab", "program": "dft", "known_error": "In our r²SCAN tests, work functions were 0.2 eV too low on average and up to 0.7 (37 faces of 16 crystals), and five elements' mean surface energies within 21% of measurement; compounds' are untested."}, "notes": ["The surface stress is rough: in our test on one face of a metal, it went from 0.8 to 1.9 N/m with the mesh and the thickness.", "The cut breaks 31.8 Ta–Ta (3.06 to 3.22 Å), 21.2 Ta–C (2.16 to 2.24 Å), 5.3 Al–Al (3.13 Å) and 5.3 Ta–Al (2.87 Å) bonds per nm², for the two new faces together.", "The slab is bare and stoichiometric. A learned potential (PET-OMat) chose its cut and starting positions, from which r²SCAN relaxed it. A reconstruction may have been missed, and no other thickness was tried.", "The values leave out spin–orbit coupling."], "caution": "The crystal's structure or ground state is in some doubt; see the notes after the results.", "structure": {"cell": {"a": 3.125, "c": 24.168}, "sites": [["Ta", "4e", 0, 0, 0.1574], ["Ta", "4f", "1/3", "2/3", 0.0553], ["Al", "2c", "1/3", "2/3", 0.25], ["C", "2a", 0, 0, 0], ["C", "4f", "1/3", "2/3", 0.6079]], "relaxed_in": "r²SCAN", "starting_structure": "a measured one from the Crystallography Open Database", "slab": {"atoms": 64, "thickness_A": 10.8, "surface_cell": {"a": 3.13, "b": 24.17, "gamma": 90.0}}}, "values": {"surface_energy_J_per_m2": 2.9, "work_function_eV": 4.4, "tensile_surface_stress_averaged_over_directions_N_per_m": 1.5, "outer_atoms_move_out_from_slab_middle_A": {"Ta": -0.18, "Al": -0.2, "C": -0.15}}, "ground_state": {"method": "r²SCAN", "program": "dft", "energy_above_hull_meV_per_atom": 4, "magnetic_order": "none"}, "notes_on_the_results": {"notes": ["The remaining notes are on the crystal's structure and ground state.", "Learned potentials relaxed some other structures of this formula and put them higher, and DFT didn't calculate them, so one may still be lower."]}, "run_times": {"this_property": ["The learned potential PET-OMat, first guess at the structure, which DFT may not use (16 atoms): 13 s on 4 vCPUs (AMD EPYC).", "The learned potential PET-OMat, screening and relaxations of candidate slabs, 4 runs: from 40 s (at most 112 atoms, 1 face) to 1.8 min (at most 112 atoms, 11 faces) on 16 vCPUs, summing to 5.2 min.", "r²SCAN relaxation in a fixed cell, 4 runs (cell with vacuum): from 17 s (16 atoms, 144 k-points, 5 steps) to 28 min (64 atoms, 24 k-points, 6 steps) on 16 vCPUs (AMD EPYC), summing to 59 min.", "r²SCAN single point, 7 runs: from 4 s (16 atoms, 972 k-points) to 9.7 min (64 atoms, 54 k-points, cell with vacuum) on 16 vCPUs (AMD EPYC), summing to 16 min.", "Together these used 21 vCPU-hours.", "These runs were for 4 cuts of its faces together."]}}